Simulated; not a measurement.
{"formula": "BaAgZnF6", "space_group": "C2", "property": "electric field gradients and quadrupole couplings", "method": {"name": "r²SCAN", "program": "dft", "known_error": "In our tests on 74 crystals, none a known magnet or with a U, 83 quadrupole couplings lay typically 10% from the measured ones, but small ones can be far off, and in four salts with nearly degenerate d orbitals Fe's Mössbauer splittings were mostly 1.6 to 3 times too large."}, "notes": ["The gradients are for atoms at rest. Vzz is the tensor's principal value of largest size. A coupling is the size of eQVzz/h, for the isotope's tabulated quadrupole moment Q (Stone, IAEA, INDC(NDS)-0833, 2021). A site's number counts its element's sites in the structure's order.", "The gradients are those of the magnetic state, whose order, uneven filling of the orbitals or slight distortion can give a site a gradient or an asymmetry that the structure's symmetry forbids. Where it makes a site's atoms differ, the largest is given. An NQR line leaves out the hyperfine field of that order, which would split it.", "The remaining notes are on the crystal's structure and ground state.", "r²SCAN can choose the wrong magnetic order, or give one to a crystal that really has none."], "caution": "Some of these results are doubtful; see the notes after them.", "values": {"sites": {"Ag": {"Vzz_1e21_V_per_m2": -20.8, "asymmetry": 0.2}, "Ba": {"Vzz_1e21_V_per_m2": -5.04, "asymmetry": 0.4, "isotope": "137Ba", "quadrupole_coupling_size_MHz": 28.7, "highest_NQR_line_MHz": 14.8}, "Zn": {"Vzz_1e21_V_per_m2": 2.73, "asymmetry": 0.85, "Vzz_axis": "towards a neighbouring F", "isotope": "67Zn", "quadrupole_coupling_size_MHz": 8.06, "highest_NQR_line_MHz": 2.19}, "F1": {"Vzz_1e21_V_per_m2": 7.72, "asymmetry": 0.91}, "F2": {"Vzz_1e21_V_per_m2": 5.36, "asymmetry": 0.48}, "F3": {"Vzz_1e21_V_per_m2": 8.09, "asymmetry": 0.88}}}, "structure": {"cell": {"a": 5.8, "b": 9.417, "c": 5.54, "beta": 92.41}, "sites": [["Ag", "2a", 0, 0, 0], ["Ba", "2b", 0, 0.3284, 0.5], ["Zn", "2a", 0, 0.6594, 0], ["F", "4c", 0.134, 0.827, 0.203], ["F", "4c", 0.1505, 0.5286, 0.2335], ["F", "4c", 0.197, 0.1571, 0.1901]], "relaxed_in": "r²SCAN", "starting_structure": "a calculated one from the Alexandria database"}, "ground_state": {"method": "r²SCAN", "program": "dft", "energy_above_hull_meV_per_atom": 60, "magnetic_order": "ferromagnetic", "kind_of_order_is_decided_in_this_method": false}, "notes_on_the_results": {"notes": ["Where the asymmetry is near 1, Vzz's sign and axis say little.", "The remaining notes are on the crystal's structure and ground state.", "The magnetic order is undecided, since the lowest states are too close to rank with confidence.", "The gap depends on the order: in r²SCAN and on the same k-points, another state, with opposed spins and no net moment, has a gap that is 0.05 eV wider.", "Without a U, the gap in r²SCAN of a compound with moments on an open d shell can be several times too narrow."]}, "run_times": {"this_property": ["r²SCAN single point with electric field gradients (9 atoms, 256 k-points, spin-polarised): 22 s on 16 vCPUs (AMD EPYC)."]}}